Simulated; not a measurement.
{"material": "amorphous SiO₂/largely crystalline HfO₂ with an oxide layer of 75% Li and 25% Dy", "family": "dipole layers between amorphous silica and largely crystalline hafnia", "design": {"dopant": "Li", "codopant": "Dy", "share": 25}, "added_cations_1e14_per_cm2": {"Dy": 1.81, "Li": 5.44}, "method": "Learned potentials made this structure. NEP89 quenched the two films, and PET-MAD relaxed them, and then, with every mass set to 25 u, melted the middle of the stack at 5000 K, held it at 3200 K for 4.5 ps, cooled it to 1400 K in 9 ps and then to 100 K, and relaxed it. r²SCAN in our DFT code at 500 eV (PAW, Γ point, dipole correction) then relaxed it for up to 12 steps, towards 0.12 eV/Å. Atoms tagged 0 stayed where the potentials put them, and those tagged 2 moved as one body. The undoped stacks' and crystalline oxides' values were calculated beforehand in our DFT code, with the same PAW files. A threshold shift is the vacuum step of a blank, which is the same stack with a layer of HfO₂, less this stack's. The learned potential is poor for open 4f shells, so it melted Y in place of Dy, and only the DFT relaxation tells the two apart. There Dy is trivalent, with its 4f electrons held in the core, so their levels are left out of the gap.", "check_against_measurements": "This method missed its check: for six elements, differences between mean shifts were 0.32 V off, where 0.25 was allowed and predicting no change gives 0.44. That supports a large change's direction, and not its size. The other quantities are unchecked. Measured with Dy alone, in other stacks: about −0.25 V from a 1 nm cap, of which an unknown share reached the interface (Van Elshocht et al., Journal of Vacuum Science and Technology B 27, 209, 2009). No measured shift was compared for Li.", "limits": "There is no silicon channel, gate metal or fixed charge, and the layer was put at the interface by hand. The potentials have no explicit long-range electrostatics. PET-MAD's energies favour large dipoles more than r²SCAN's do, so it probably exaggerates differences between layers. The slab's free faces can set its gap. The melt's height is fixed by an assumed volume for each oxide, which the added thickness mostly repeats.", "note": "This is one small glass. Its step scatters from glass to glass by 0.6 to 1.2 V, depending on the layer, so only the mean of many is a prediction. A state's shares are as our DFT code divides it among the atoms, and another division would give other shares.", "caution": "Some of these results are doubtful; see the notes after them.", "zero_of_the_shifts": "The blank only adds HfO₂ to HfO₂, which should shift nothing, yet its vacuum step lies 0.26 ± 0.05 V from that of the stack with no layer, for an unknown cause. So the zero of these shifts is unsure by about that much, and those from the blank were mostly more negative than the measured ones.", "threshold_shift_of_all_cells_V": {"mean": -0.707, "standard_error": 0.075, "cells": 128, "mean_from_the_stack_with_no_layer": -0.443}, "r2SCAN": {"vacuum_step_hafnia_less_silica_eV": -1.286, "slab_gap_eV": 4.073, "highest_filled_state_shares": {"Si": 0.05, "O": 0.94, "Hf": 0.0, "Li": 0.02, "Dy": 0.0}, "lowest_empty_state_shares": {"Si": 0.02, "O": 0.5, "Hf": 0.39, "Li": 0.04, "Dy": 0.05}, "threshold_shift_V": -1.116, "largest_force_left_eV_per_angstrom": 0.095, "dopants": {"Dy": {"effective_coordination_number": 4.18, "oxygen_bond_angstrom": 2.236, "share_of_its_oxygens_on_Si": 0.56, "share_of_its_oxygens_on_Hf": 0.56}, "Li": {"effective_coordination_number": 3.11, "oxygen_bond_angstrom": 1.98, "share_of_its_oxygens_on_Si": 0.48, "share_of_its_oxygens_on_Hf": 0.67}}, "Si_O_Si_bridges": 42, "oxygens_on_one_Si": 12, "O_O_bonds": 0}, "structure_from_the_learned_potentials": {"cell_angstrom": [10.5, 10.5, 28.0], "elements": "Si O O O O O Si Si Si O O Si O O O O Si O Si O O Si Si O O O Si O O Si O O Si Si O Si O Si O O Si Si Si O O O O O Si O O O O O O O O O Si O O O Si O Si O Si O O O Si O Hf Hf Hf O O O O O O O O O O O O Hf Hf Hf O O Hf Hf Hf O Hf Hf O Hf Hf O O O O O Hf O O O Hf Hf O Hf O O O Hf O Hf O O O O O O O O Hf O O O O O O Hf Hf Hf O Hf O O O O Li O Li Dy O O O Li Dy Li Li O O Li", "tags": "11100010111010010101100000010100011110001100100101010010101101101001010122221122211221111112112221212121112211112111221221111222221221212221112211111111111111", "positions_angstrom": [[0.962, 3.398, 13.138], [9.438, 5.146, 9.798], [6.585, 1.344, 10.303], [1.648, 9.165, 5.654], [3.771, 7.743, 5.276], [7.476, 1.032, 5.917], [3.279, 1.631, 12.138], [8.667, 5.42, 8.33], [6.179, 5.314, 11.658], [2.174, 0.553, 11.632], [7.28, 4.858, 12.702], [5.131, 8.196, 6.063], [10.38, 9.965, 12.592], [7.151, 5.95, 8.21], [3.136, 3.356, 7.219], [6.543, 6.756, 11.031], [9.757, 3.975, 6.308], [7.503, 2.155, 13.204], [4.71, 3.02, 7.191], [4.284, 2.426, 11.142], [1.595, 4.279, 9.467], [0.182, 9.459, 6.27], [2.316, 7.725, 5.972], [6.136, 0.165, 7.939], [9.752, 8.157, 5.933], [8.655, 4.036, 7.496], [6.038, 0.501, 6.38], [1.245, 8.819, 10.607], [9.465, 2.635, 5.503], [0.423, 4.929, 10.47], [4.958, 1.707, 6.253], [1.26, 6.576, 5.553], [10.224, 6.617, 6.118], [2.176, 7.563, 10.997], [6.128, 4.117, 10.571], [5.616, 2.622, 10.22], [6.388, 4.53, 17.914], [5.891, 5.716, 7.221], [1.317, 1.88, 8.521], [0.708, 3.971, 7.025], [5.96, 10.438, 9.567], [7.556, 3.674, 13.766], [0.189, 0.71, 8.68], [9.818, 6.382, 7.689], [10.104, 8.025, 14.283], [0.458, 9.828, 7.846], [9.933, 0.17, 5.554], [6.934, 9.25, 10.207], [9.016, 1.282, 6.27], [2.493, 2.999, 12.593], [6.062, 6.858, 6.047], [10.419, 0.499, 10.237], [9.345, 1.273, 7.891], [4.539, 5.926, 8.113], [3.415, 7.379, 9.948], [2.402, 7.455, 7.583], [8.282, 10.072, 14.091], [9.585, 5.311, 5.38], [0.823, 10.204, 11.311], [1.355, 4.397, 14.333], [4.741, 8.423, 7.634], [2.938, 7.94, 12.37], [9.236, 9.023, 13.332], [5.104, 2.772, 8.736], [6.872, 8.283, 11.515], [5.697, 9.625, 5.557], [1.774, 3.389, 8.09], [0.235, 3.988, 11.792], [5.662, 4.224, 6.622], [4.681, 5.498, 12.345], [3.788, 7.325, 8.389], [4.496, 10.252, 10.102], [4.242, 4.564, 22.284], [7.742, 9.817, 22.302], [5.992, 1.9, 21.187], [7.742, 0.785, 20.91], [2.464, 7.318, 19.055], [2.119, 4.716, 18.205], [5.993, 8.523, 22.671], [4.243, 3.312, 20.699], [7.746, 8.566, 20.717], [8.347, 6.216, 16.538], [8.344, 8.244, 12.218], [5.99, 5.712, 22.717], [5.988, 0.466, 22.723], [3.574, 2.708, 16.053], [6.438, 1.949, 18.486], [4.246, 8.254, 18.553], [5.556, 3.156, 16.511], [6.718, 0.04, 17.512], [5.696, 6.997, 18.965], [4.242, 0.784, 20.902], [1.269, 7.924, 15.349], [0.785, 6.383, 18.4], [4.241, 9.819, 22.299], [0.741, 0.786, 20.903], [0.742, 4.566, 22.29], [6.011, 6.496, 16.69], [4.244, 8.564, 20.716], [8.814, 8.071, 17.466], [7.74, 4.564, 22.288], [6.102, 1.041, 15.896], [2.492, 0.469, 22.72], [8.365, 3.119, 16.688], [2.806, 6.603, 14.809], [9.876, 4.611, 18.341], [2.493, 7.154, 21.196], [9.488, 3.272, 22.663], [0.469, 1.98, 13.725], [1.952, 9.731, 15.351], [4.365, 7.026, 13.627], [0.904, 3.048, 18.535], [9.495, 8.525, 22.673], [8.01, 3.44, 18.566], [0.357, 8.148, 17.16], [0.889, 3.029, 16.511], [7.742, 6.04, 20.904], [9.491, 1.903, 21.191], [4.965, 10.102, 18.339], [9.493, 7.156, 21.197], [2.494, 5.713, 22.717], [2.374, 1.841, 19.058], [9.606, 2.033, 19.066], [8.641, 10.036, 17.937], [4.464, 4.992, 16.484], [2.493, 3.273, 22.655], [0.737, 3.312, 20.705], [9.493, 0.468, 22.724], [2.492, 1.902, 21.186], [7.741, 3.313, 20.702], [4.316, 7.644, 16.749], [9.492, 5.713, 22.717], [0.743, 6.037, 20.903], [4.016, 0.964, 13.409], [0.742, 8.563, 20.715], [9.605, 4.577, 16.086], [0.742, 9.819, 22.298], [5.992, 7.155, 21.196], [5.991, 3.271, 22.656], [2.502, 4.62, 16.073], [6.875, 8.49, 16.941], [5.919, 6.779, 14.739], [4.243, 6.038, 20.899], [2.492, 8.525, 22.669], [9.25, 1.259, 13.485], [1.217, 6.252, 11.014], [4.053, 1.09, 18.903], [2.112, 1.322, 15.092], [9.032, 4.08, 14.283], [0.801, 5.897, 16.38], [5.701, 8.764, 12.604], [3.446, 4.273, 11.517], [6.292, 0.46, 13.788], [10.086, 0.101, 18.94], [4.623, 4.962, 19.155], [6.359, 3.772, 14.876], [9.488, 7.148, 19.077], [4.076, 9.402, 11.611]]}, "structure_after_r2SCAN": {"cell_angstrom": [10.5, 10.5, 28.0], "elements": "Si O O O O O Si Si Si O O Si O O O O Si O Si O O Si Si O O O Si O O Si O O Si Si O Si O Si O O Si Si Si O O O O O Si O O O O O O O O O Si O O O Si O Si O Si O O O Si O Hf Hf Hf O O O O O O O O O O O O Hf Hf Hf O O Hf Hf Hf O Hf Hf O Hf Hf O O O O O Hf O O O Hf Hf O Hf O O O Hf O Hf O O O O O O O O Hf O O O O O O Hf Hf Hf O Hf O O O O Li O Li Dy O O O Li Dy Li Li O O Li", "tags": "11100010111010010101100000010100011110001100100101010010101101101001010122221122211221111112112221212121112211112111221221111222221221212221112211111111111111", "positions_angstrom": [[0.991, 3.421, 13.089], [9.44, 5.152, 9.789], [6.66, 1.391, 10.26], [1.648, 9.165, 5.654], [3.771, 7.743, 5.276], [7.476, 1.032, 5.917], [3.312, 1.652, 12.103], [8.667, 5.42, 8.33], [6.208, 5.357, 11.608], [2.208, 0.582, 11.572], [7.301, 4.902, 12.659], [5.131, 8.196, 6.063], [10.424, 9.996, 12.582], [7.151, 5.95, 8.21], [3.136, 3.356, 7.219], [6.582, 6.798, 10.988], [9.757, 3.975, 6.308], [7.489, 2.197, 13.154], [4.71, 3.02, 7.191], [4.381, 2.467, 11.181], [1.6, 4.291, 9.455], [0.182, 9.459, 6.27], [2.316, 7.725, 5.972], [6.136, 0.165, 7.939], [9.752, 8.157, 5.933], [8.655, 4.036, 7.496], [6.038, 0.501, 6.38], [1.253, 8.848, 10.578], [9.465, 2.635, 5.503], [0.429, 4.948, 10.451], [4.958, 1.707, 6.253], [1.26, 6.576, 5.553], [10.224, 6.617, 6.118], [2.173, 7.59, 10.983], [6.175, 4.165, 10.513], [5.673, 2.657, 10.203], [6.397, 4.691, 17.835], [5.891, 5.716, 7.221], [1.317, 1.88, 8.521], [0.708, 3.971, 7.025], [5.999, 10.487, 9.569], [7.552, 3.714, 13.724], [0.189, 0.71, 8.68], [9.818, 6.382, 7.689], [10.122, 8.064, 14.248], [0.458, 9.828, 7.846], [9.933, 0.17, 5.554], [6.956, 9.283, 10.184], [9.016, 1.282, 6.27], [2.504, 3.024, 12.504], [6.062, 6.858, 6.047], [10.414, 0.515, 10.236], [9.345, 1.273, 7.891], [4.539, 5.926, 8.113], [3.426, 7.41, 9.948], [2.402, 7.455, 7.583], [8.301, 10.124, 14.044], [9.585, 5.311, 5.38], [0.85, 10.234, 11.292], [1.397, 4.42, 14.272], [4.741, 8.423, 7.634], [2.918, 7.979, 12.362], [9.261, 9.066, 13.3], [5.104, 2.772, 8.736], [6.897, 8.317, 11.491], [5.697, 9.625, 5.557], [1.774, 3.389, 8.09], [0.235, 4.013, 11.768], [5.662, 4.224, 6.622], [4.71, 5.536, 12.29], [3.788, 7.325, 8.389], [4.541, 10.345, 10.14], [4.159, 4.708, 22.2], [7.659, 9.96, 22.218], [5.908, 2.043, 21.103], [7.659, 0.928, 20.826], [2.399, 7.434, 18.97], [2.076, 4.814, 18.156], [5.91, 8.666, 22.587], [4.16, 3.455, 20.615], [7.662, 8.709, 20.632], [8.354, 6.322, 16.442], [8.372, 8.286, 12.184], [5.906, 5.855, 22.632], [5.905, 0.609, 22.639], [3.578, 2.778, 16.002], [6.387, 2.1, 18.356], [4.174, 8.376, 18.458], [5.563, 3.238, 16.478], [6.692, 0.149, 17.464], [5.614, 7.12, 18.89], [4.159, 0.927, 20.818], [1.31, 7.958, 15.281], [0.728, 6.488, 18.326], [4.158, 9.962, 22.215], [0.658, 0.929, 20.818], [0.658, 4.709, 22.205], [5.995, 6.592, 16.658], [4.161, 8.707, 20.631], [8.808, 8.2, 17.343], [7.657, 4.707, 22.203], [6.113, 1.116, 15.827], [2.408, 0.612, 22.636], [8.334, 3.244, 16.628], [2.833, 6.609, 14.748], [9.838, 4.735, 18.267], [2.41, 7.298, 21.112], [9.405, 3.416, 22.578], [0.503, 2.003, 13.681], [1.98, 9.768, 15.307], [4.394, 7.062, 13.578], [0.856, 3.156, 18.466], [9.412, 8.668, 22.588], [7.995, 3.608, 18.5], [0.354, 8.217, 17.07], [0.864, 3.105, 16.454], [7.659, 6.183, 20.82], [9.408, 2.046, 21.107], [4.924, 10.215, 18.258], [9.41, 7.299, 21.113], [2.41, 5.856, 22.633], [2.29, 1.921, 18.977], [9.539, 2.166, 18.988], [8.635, 10.158, 17.819], [4.458, 5.063, 16.462], [2.41, 3.416, 22.57], [0.654, 3.456, 20.621], [9.41, 0.611, 22.64], [2.409, 2.045, 21.101], [7.658, 3.456, 20.618], [4.285, 7.751, 16.661], [9.408, 5.856, 22.633], [0.66, 6.18, 20.819], [4.005, 0.99, 13.4], [0.659, 8.706, 20.631], [9.594, 4.676, 16.007], [0.658, 9.962, 22.214], [5.909, 7.298, 21.111], [5.907, 3.414, 22.572], [2.509, 4.684, 16.026], [6.849, 8.598, 16.882], [5.926, 6.804, 14.693], [4.16, 6.181, 20.814], [2.409, 8.668, 22.585], [9.256, 1.322, 13.449], [1.217, 6.28, 10.986], [3.97, 1.178, 18.825], [2.124, 1.38, 15.068], [9.043, 4.1, 14.224], [0.807, 5.971, 16.301], [5.714, 8.78, 12.57], [3.509, 4.281, 11.482], [6.293, 0.509, 13.76], [10.031, 0.255, 18.868], [4.509, 5.121, 19.055], [6.351, 3.828, 14.82], [9.423, 7.286, 18.98], [4.087, 9.422, 11.594]]}, "notes_on_the_results": {"known_limit": "Where our DFT code holds a lanthanide's 4f shell in the core, it uses pslibrary's PAW files with an added f projector. That projector was set by agreement with VASP, so a repeat in VASP isn't wholly independent. "}, "run_times": ["melt and quench of 2 cells with the learned potential PET-MAD, 64 runs (158 atoms): 2,567 to 4,824 s each on 4 vCPUs (AMD EPYC, Intel Xeon).", "r²SCAN relaxation in our DFT code, 128 runs (158 atoms): 110 to 700 s each on 16 vCPUs (AMD EPYC, Intel Xeon).", "HSE06 single point in our DFT code, 4 runs (158 atoms): 462 to 659 s each on 16 vCPUs (AMD EPYC)."]}